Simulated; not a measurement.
{"formula": "C8H5F3O2", "space_group": "P2_1/c", "property": "refractive index and optical absorption", "method": {"name": "r²SCAN+rVV10 by independent particles, moved to HSE06's gap, without excitons, local fields, phonons or spin–orbit coupling", "program": "dft", "known_error": "In our tests on three crystals of molecules or rare-gas atoms the refractive index was 6 to 9% too high, partly because their relaxed cells are denser than the measured ones."}, "notes": ["Local fields, which are strong in a molecule or a molecular ion, would lower the index most along its bonds, and can halve the birefringence, though they hardly changed a carbonate's.", "The onsets rest on HSE06's gap, which is too narrow in such crystals, and leave out excitons, which lower a real edge and so take back much of that error, or reverse it. In our two tests, that gap lay 0.3 and 0.4 eV above the measured edge of absorption.", "Coordinates of k are in the reciprocal axes of the conventional cell.", "The remaining notes are on the crystal's structure and ground state.", "In a crystal of molecules, the gap in r²SCAN+rVV10 was typically 35 to 45% narrower than by G₀W₀ in our tests."], "structure": {"cell": {"a": 4.681, "b": 20.264, "c": 7.784, "beta": 108.5}, "sites": [["C", "4e", -0.0182, 0.1038, 0.4887], ["C", "4e", 0.0124, 0.1751, 0.7408], ["C", "4e", 0.1322, 0.6557, 0.937], ["C", "4e", 0.2373, 0.071, 0.594], ["C", "4e", 0.2695, 0.1426, 0.8472], ["C", "4e", 0.3501, 0.5494, 0.6235], ["C", "4e", 0.3835, 0.089, 0.7736], ["C", "4e", 0.4158, 0.169, 0.0362], ["H", "4e", 0.0733, 0.7167, 0.7037], ["H", "4e", 0.1277, 0.5887, 0.15], ["H", "4e", 0.0612, 0.0134, 0.1483], ["H", "4e", 0.3332, 0.6816, 0.0164], ["H", "4e", 0.3248, 0.0302, 0.5367], ["O", "4e", 0.24, 0.5511, 0.4573], ["O", "4e", 0.2439, 0.5116, 0.7259], ["F", "4e", 0.2864, 0.6801, 0.4254], ["F", "4e", 0.2975, 0.2278, 0.0596], ["F", "4e", 0.3779, 0.129, 0.1654]], "relaxed_in": "r²SCAN+rVV10", "starting_structure": "a measured one from the Crystallography Open Database"}, "values": {"refractive_index_at_long_wavelengths": 1.71, "electronic_permittivity": 2.92, "refractive_index_at_589_nm": 1.75, "refractive_index_at_589_nm_by_polarisation": {"at 28° from a": 1.65, "along b": 1.69, "at 47° from c": 1.9}, "birefringence_at_long_wavelengths": 0.219, "birefringence_at_589_nm": 0.25, "abbe_number": 21, "onset_of_direct_absorption_at_1_per_μm_eV": 4.53, "onset_above_band_gap_eV": 0.08, "onset_of_direct_absorption_at_10_per_μm_eV": 4.53, "direct_absorption_at_589_nm_per_μm": 0, "efficiency_of_an_ideal_solar_cell_0.5_μm_thick_by_direct_absorption_percent": 0.0}, "ground_state": {"method": "r²SCAN+rVV10", "program": "dft", "energy_above_hull_meV_per_atom": 226, "magnetic_order": "none"}, "notes_on_the_results": {"notes": ["Every transition is moved up by 0.75 eV, which makes the least direct gap 4.53 eV, as in HSE06. The band gap in HSE06 is 4.46 eV, and without phonons nothing is absorbed between the two.", "The transition across r²SCAN+rVV10's least direct gap, at the zone-boundary point k = (0.5, 0, 0), is allowed: its Kane energy 2|p|²/m is 1.70 eV, as a mean over polarisations. Several states lie at each end, and the Kane energy is summed over those at one end.", "Some polarisation reaches 1 per μm at 4.53 eV, and at 4.66 eV all of them do, a spread of 0.13 eV. The first polarisation lies at 35° from a and the last at 16° from c, 90° apart.", "Up to 12 eV, the mean ε₂, smoothed by 0.1 eV, has peaks of 4.0 at 5.1 eV, 4.1 at 6.1 eV, 1.2 at 7.9 eV and 1.1 at 9.2 eV.", "The remaining notes are on the crystal's structure and ground state.", "Its volume ends 8% smaller than in the measured structure from which it began. The calculation leaves out thermal and zero-point expansion."]}, "run_times": {"this_property": ["HSE06 single point with band energies (72 atoms, 10 k-points, bands at 7 k-points): 42 s on 32 vCPUs (Intel Xeon).", "r²SCAN+rVV10 single point with independent-particle optics (72 atoms, 24 k-points, 12-point k-mesh for the optics, 311 bands, k·p interpolation between the k-points): 31 s on 16 vCPUs (AMD EPYC).", "r²SCAN+rVV10 single point with independent-particle optics (72 atoms, 24 k-points, 1 k-point for the optics, 108 empty bands): 54 s on 16 vCPUs (Intel Xeon).", "Together these used 45 vCPU-minutes."]}}